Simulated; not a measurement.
{"formula": "MnScInS4", "space_group": "Imma", "property": "magnetic moments under pressure", "method": {"name": "r²SCAN, from cells of slightly less and more volume with the shape and atoms relaxed, at 0 K", "program": "dft", "known_error": "In our tests of r²SCAN on three strongly magnetic metals, the net moment's fall with pressure was within 12% of the measured one in two of them, but three times too small in YFe₂, and in 29 crystals whose d ln m/d ln V was 1 or more, another meta-GGA found no magnetic order in half, and typically differed by a factor of two in the rest."}, "notes": ["The remaining notes are on the crystal's structure and ground state.", "r²SCAN can give a metal moments that are too large, or that the real one lacks, and can choose the wrong order."], "caution": "The crystal's structure or ground state is in some doubt; see the notes after the results.", "values": {"log_moment_slope_with_log_volume": 0.16, "hydrostatic_bulk_modulus_GPa": 76.5}, "structure": {"cell": {"a": 7.502, "b": 7.579, "c": 10.731}, "sites": [["Mn", "4c", 0.25, 0.25, 0.25], ["Sc", "4a", 0, 0, 0], ["In", "4e", 0, 0.25, 0.6342], ["S", "8h", 0, 0.0216, 0.2397], ["S", "8i", 0.2352, 0.25, 0.0067]], "relaxed_in": "r²SCAN", "starting_structure": "a calculated one from the Alexandria database"}, "ground_state": {"method": "r²SCAN", "program": "dft", "energy_above_hull_meV_per_atom": 27, "magnetic_order": "antiferromagnetic"}, "notes_on_the_results": {"notes": ["With 2% less and more volume (steps of 0.02 in ln V), and the shape and atoms relaxed, in the same magnetic order, the pressure changes by +1.59 and −1.47 GPa, which is a bulk modulus of 76.5 GPa. Each 1% of volume changes a by 0.34%, b by 0.30% and c by 0.36%.", "The integral of the spin density's size, which is 0.69 μB per atom, changes by −0.33% when squeezed and by +0.31% when stretched, so d ln m/d ln V is 0.16.", "The remaining notes are on the crystal's structure and ground state.", "The ground state's bands, in r²SCAN, touch or overlap only slightly, and that functional can close a real gap."]}, "run_times": {"this_property": ["r²SCAN relaxation in a fixed cell, 8 runs (28 atoms, 150 k-points, spin-polarised): from 48 s (2 steps) to 99 s (3 steps) on 16 vCPUs (AMD EPYC), summing to 11 min."]}}